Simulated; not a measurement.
{"material": "amorphous Al₇₀Hf₃₀ oxynitride with 32% N", "nominal_atomic_percent": {"Al": 28.9, "Hf": 12.38, "N": 18.79, "O": 39.93}, "how_its_cells_were_made": "The learned potential PET-MAD-S 1.6 cooled 6 melts of about 99 atoms (starting temperature 3700 to 4400 K) at 82 to 97 K/ps, with its pressure corrected to DFT's, to 45% of their starting temperature, and then to 300 K in a few ps. VASP, in r²SCAN+rVV10 without spin, then relaxed each glass's atoms and volume at 0 K. Springs kept the hot anions from pairing. So fast a quench leaves more disorder than a real glass has, and the composition may really crystallise or unmix.", "cell": "Number 2 of 6. One cell's values scatter about the glass's.", "atoms_in_the_cell": {"Al": 29, "Hf": 12, "N": 19, "O": 39}, "structure": {"method": "A learned potential's quench, last relaxed in r²SCAN+rVV10 by our DFT code.", "cubic_cell_side_angstrom": 10.341, "positions_angstrom": {"Al": [[1.38, 9.61, 5.21], [9.68, 1.71, 5.88], [7.49, 9.84, 6.81], [5.76, 6.6, 6.65], [7.13, 2.52, 7.36], [6.01, 8.6, 9.13], [5.74, 4.06, 2.58], [3.06, 3.98, 0.65], [8.12, 7.88, 1.14], [1.46, 2.16, 9.58], [5.01, 7.03, 1.28], [0.51, 3.21, 4.21], [7.68, 3.94, 10.07], [0.71, 0.19, 8.1], [8.45, 3.19, 2.22], [9.32, 0.43, 2.98], [4.95, 4.99, 9.29], [1.94, 8.79, 2.3], [10.07, 8.05, 7.18], [6.71, 6.88, 3.6], [7.98, 6.31, 8.81], [1.6, 6.74, 5.14], [4.35, 3.94, 6.45], [9.1, 8.12, 4.42], [1.48, 3.94, 7.04], [3.18, 4.4, 3.78], [2.35, 6.68, 0.65], [6.52, 4.41, 5.05], [0.14, 8.32, 10.29]], "Hf": [[3.85, 1.16, 7.15], [5.56, 1.93, 10.12], [3.33, 9.83, 9.92], [3.11, 1.58, 2.55], [10.32, 5.3, 9.67], [0.04, 5.93, 2.83], [6.48, 1.46, 4.78], [5.98, 9.91, 2.16], [8.51, 0.63, 10.01], [4.3, 9.0, 4.86], [3.01, 7.13, 7.61], [9.09, 5.29, 6.12]], "N": [[4.23, 3.36, 9.71], [4.71, 4.4, 4.7], [7.04, 3.22, 3.69], [4.3, 7.56, 6.09], [1.44, 8.19, 6.49], [1.86, 5.59, 3.67], [5.45, 2.36, 6.5], [7.99, 1.23, 6.32], [10.07, 6.6, 4.79], [7.32, 2.31, 9.16], [6.28, 8.26, 0.67], [9.54, 6.42, 7.67], [9.1, 6.93, 10.26], [0.03, 3.48, 6.0], [2.34, 0.8, 8.62], [4.62, 5.39, 7.57], [4.14, 8.29, 8.95], [8.32, 7.4, 2.9], [7.03, 6.19, 5.27]], "O": [[7.54, 0.14, 3.43], [1.23, 3.76, 8.8], [1.94, 0.14, 2.82], [10.16, 9.13, 8.64], [0.89, 7.46, 1.65], [4.32, 0.53, 1.1], [2.13, 2.38, 0.87], [2.34, 8.38, 4.07], [9.09, 1.6, 1.63], [4.93, 0.52, 8.81], [10.22, 1.4, 9.18], [6.62, 5.38, 9.73], [3.03, 0.1, 5.64], [8.7, 8.72, 6.12], [1.56, 9.41, 0.43], [6.66, 3.35, 1.19], [1.59, 5.04, 0.86], [4.86, 0.76, 3.56], [7.38, 9.76, 8.62], [5.56, 8.28, 3.4], [7.49, 4.02, 6.49], [5.81, 5.86, 2.4], [5.89, 9.93, 5.92], [3.99, 3.7, 2.21], [9.7, 4.08, 3.22], [9.15, 9.38, 0.9], [10.2, 9.44, 3.92], [2.2, 2.85, 3.87], [8.71, 4.53, 8.74], [3.43, 7.94, 1.52], [9.08, 4.24, 0.83], [9.95, 1.66, 4.12], [6.86, 0.63, 0.8], [1.49, 6.96, 9.44], [3.99, 5.84, 0.3], [6.73, 7.36, 7.99], [1.97, 5.56, 6.56], [0.47, 0.46, 6.38], [2.9, 2.94, 6.75]]}}, "density": {"method": "The volume that VASP's r²SCAN+rVV10 gave after the learned potential's quench.", "known_error": "It was 4% from the measured density (root mean square) in 45 oxide glasses and dense films.", "g_per_cm3": 5.73}, "thermal_conductivity": {"method": "Calculated by the harmonic theory of Allen and Feldman, in r²SCAN+rVV10 without spin, by our plane-wave PAW DFT code. That relaxed the cell's atoms again at its volume, to 0.003 eV/Å, and found its force constants by perturbation theory, at 500 eV and Γ. They were interpolated to 4×4×4 wavevectors, with the long-ranged forces of the Born charges. A mode's diffusivity sums its couplings to the others by the heat flux, and we gave that sum's delta function a Gaussian's standard deviation of 1.5 meV, which is four spacings of the lower half of the modes. The modes have Bose–Einstein statistics, and the structure is frozen at every temperature. Anharmonicity, the long free paths of sound waves, any electrons' heat and a film's interfaces are left out.", "known_error": "It usually reads low, and it failed its check on films. For about 55 bulk oxide glasses at room temperature, it gave a median 0.8 of the measured value, and 0.65 to 1.1 for eight in ten. About a quarter of those were measured as diffusivities, which we multiplied by our own heat capacities. For 19 oxide and nitride films the median was 0.8 too, but that range was 0.5 to 1.6, and it predicted the changes between one laboratory's films no better than assuming none. In–Zn and In–Ga–Zn oxides read 0.45 to 0.75, and no oxide of Hf or Zr could be checked. Other temperatures are nearly unchecked, and the cold values can be much lower still, as Si₃N₄'s was at 100 K.", "at_300_k_w_per_m_k": 1.02, "along_x_y_and_z_at_300_k_w_per_m_k": [0.997, 0.935, 1.13], "by_temperature_w_per_m_k": {"100 K": 0.399, "150 K": 0.616, "200 K": 0.791, "250 K": 0.922, "300 K": 1.02, "400 K": 1.15, "500 K": 1.22, "600 K": 1.26}}, "dielectric_response": {"method": "Perturbation theory in r²SCAN+rVV10 by our DFT code, on a shifted 2×2×2 mesh, with the ions' part from the harmonic modes at Γ. One soft mode can dominate that part in a cell.", "known_error": "These weren't themselves checked against measurements. In 356 oxide cells both constants were a median 2% above those of a method in VASP, whose static constant erred by about 25% against measured oxides. That one was 1.6 to 1.8 times too high for five of nine films with much La or Zr, and only 0.4 to 0.6 of the four highest measured constants, those of Nb₂O₅, SrTa₂O₆, LaLuO₃ and a bismuth borate.", "electronic_dielectric_constant": 4.09, "static_dielectric_constant": 14.8, "mean_born_charges_e": {"Al": 2.84, "Hf": 4.6, "N": -2.61, "O": -2.25}}, "run_times": ["r²SCAN+rVV10 relaxation, perturbation theory with a field and Allen–Feldman sums in our DFT code (99 atoms): 449 s on 16 vCPUs (AMD EPYC)."]}